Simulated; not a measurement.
{"formula": "Pb2PdCl6", "space_group": "P2_1/c", "property": "dielectric response", "method": {"name": "r²SCAN perturbation theory for the field, and r²SCAN+rVV10 finite displacements for the vibrations, at 0 K", "program": "dft", "known_error": "In our tests of r²SCAN on salts of Pb or Bi, without spin–orbit coupling, the static permittivity was typically 17% from the measured one and up to 68% (12 crystals), and no electronic permittivity under 10 was compared with a measurement."}, "notes": ["The indices and the reflectance, at normal incidence, hold well below the gap and above the vibrations, and the polarisability is by Clausius and Mossotti's relation. A single permittivity is a mean over directions, and the single index and the reflectance follow from the mean electronic permittivity. The principal indices are listed lowest first, and the birefringence is their spread.", "Tensors have x along a and y in the plane of a and b, and a Born tensor is that of the atom at its site's listed position, with a row for each direction of the field. An element's sites are numbered in the structure's order.", "The listed frequencies are harmonic, at Γ and transverse, with each degenerate set given once. Stability away from Γ wasn't calculated.", "The remaining notes are on the crystal's structure and ground state.", "In our tests on compounds of Rh, Ir, Pd, Pt or Au with oxygen or a halogen, the gap in r²SCAN+rVV10 was typically 30 to 50% narrower than HSE06's, which may itself be too wide."], "structure": {"cell": {"a": 8.964, "b": 6.192, "c": 8.146, "beta": 90.85}, "sites": [["Pb", "4e", 0.2785, 0.0508, 0.6208], ["Pd", "2a", 0, 0, 0], ["Cl", "4e", 0.0487, 0.1923, 0.3483], ["Cl", "4e", 0.2457, 0.6106, 0.4717], ["Cl", "4e", 0.4385, 0.1369, 0.3282]], "relaxed_in": "r²SCAN+rVV10", "starting_structure": "a calculated one from the Materials Project"}, "values": {"static_permittivity": 22.1, "electronic_permittivity": 5.08, "ionic_permittivity": 17.1, "refractive_index": 2.25, "principal_refractive_indices": [2.206, 2.239, 2.314], "birefringence": 0.108, "reflectance_below_the_gap": 0.148, "electronic_polarisability_Å3_per_formula_unit": 31.1, "static_permittivity_tensor": [[22.8, 0, 3.2], [0, 19.6, 0], [3.2, 0, 24.1]], "electronic_permittivity_tensor": [[4.97, 0, -0.2], [0, 5.01, 0], [-0.2, 0, 5.25]], "born_charges_e": [{"site": "Pb", "mean": 3.68, "tensor": [[3.93, 0.21, -0.07], [0.02, 3.3, 0.03], [-0.07, 0.52, 3.82]]}, {"site": "Pd", "mean": 0.92, "tensor": [[1.33, -0.03, -0.28], [-0.21, 1.26, -0.43], [-0.64, -0.53, 0.17]]}, {"site": "Cl1", "mean": -1.19, "tensor": [[-1.22, -0.06, -0.02], [0.13, -1.39, 0.22], [0.15, -0.27, -0.95]]}, {"site": "Cl2", "mean": -1.16, "tensor": [[-1.06, -0.38, 0.19], [-0.3, -1.25, -0.4], [0.12, -0.41, -1.18]]}, {"site": "Cl3", "mean": -1.79, "tensor": [[-2.31, 0.7, 0.04], [0.79, -1.3, 0.83], [0.12, 0.62, -1.76]]}], "infrared_active_frequencies_cm-1": [41, 45, 46, 57, 58, 68, 69, 78, 84, 93, 107, 112, 123, 136, 138, 149, 150, 167, 174, 193, 200, 206, 217, 316, 318, 321, 328], "permittivity_that_each_adds": [0.84, 5.53, 0.35, 3.66, 2.16, 0.87, 0.43, 0.02, 0.16, 0.04, 0.45, 0.12, 0.04, 0.23, 0.0, 0.68, 0.66, 0.42, 0.0, 0.0, 0.01, 0.01, 0.24, 0.02, 0.03, 0.04, 0.04], "other_optical_frequencies_cm-1": [34, 36, 44, 50, 63, 64, 81, 89, 94, 113, 115, 123, 125, 134, 157, 165, 177, 196, 197, 233, 265, 267, 286, 301], "highest_polar_longitudinal_frequency_cm-1": 332}, "ground_state": {"method": "r²SCAN+rVV10", "program": "dft", "energy_above_hull_meV_per_atom": 4, "magnetic_order": "none"}, "notes_on_the_results": {"notes": ["Of the 17.1 that the ions add to the mean permittivity, 5.53 comes from the vibration at 45 cm⁻¹ (kinetic energy 65% Pb, 18% Cl and 17% Pd), 3.66 from that at 57 cm⁻¹ (42% Pb, 31% Cl and 28% Pd) and 2.16 from that at 58 cm⁻¹ (37% Pd, 33% Cl and 30% Pb). The lowest vibration that adds 0.1 or more is at 41 cm⁻¹ (78% Pb and 15% Cl), and adds 0.84. The polar vibrations' mean frequency, weighted by what each adds and taken over inverse squares, is 55 cm⁻¹.", "The lowest optical vibration's kinetic energy is 97% Pb, and the highest one's 60% Cl and 40% Pd.", "The structure's symmetry forbids piezoelectricity."]}, "run_times": {"this_property": ["r²SCAN+rVV10 finite-difference Γ-point phonons with their ground state (18 atoms, 36 k-points): 3.0 min on 16 vCPUs (Intel Xeon).", "r²SCAN DFPT permittivity and Born charges with their ground state (18 atoms, 36 k-points, further k-points of its own for the field's response): 37 s on 16 vCPUs (AMD EPYC).", "Together these used 57 vCPU-minutes."]}}